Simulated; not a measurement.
{"material": "amorphous Be₀.₆Zr₀.₄O₁.₄ on InP", "family": "amorphous insulators on silicon, germanium and other cubic channels", "design": {"channel": "InP", "host": "Be", "guest": "Zr", "share": 0.4, "nitrogen": 0}, "what": "one periodic stack of amorphous Be₀.₆Zr₀.₄O₁.₄ and InP(001), with two interfaces", "formula": "Be42In48Zr28O110P40", "method": "A stack is periodic, with two abrupt interfaces on InP(001), and has no native oxide, interlayer, hydrogen or fixed charge. Both of the channel's faces end in In. The insulator has just enough extra anions to take the electrons of the faces' cut bonds. The insulator was melted and quenched between the faces by the learned potential PET-MAD, with every mass set to 25 u, under restraints that keep the channel whole, its back bonds free of anions, the anions apart and the film unpolarised. Then r²SCAN relaxed it for up to about eight steps at one k-point, with the channel's inner planes held, and lined up the two sides by the potentials at their atoms. The insulator's edges are medians over 6 cells of the glass alone, which PET-MAD quenched and r²SCAN relaxed. They are from PBE0 with 1/ε∞ of exact exchange, in one snapshot of PET-MAD's zero-point and 300 K vibrations. The channel's edges are HSE06's at r²SCAN's lattice, with the valence edge raised as spin–orbit coupling raises r²SCAN's. The code is our DFT code, but for the channel's lattice and spin–orbit shift and the glass's ε∞, which are VASP's.", "check_against_measurements": {"summary": "This method failed its check, against internal photoemission from one group on 12 channels and photoemission from seven groups on silicon. Between channels, a change in the insulator's conduction edge over the channel's valence edge was 0.68 eV off (root mean square), where 0.5 was allowed and predicting no change gives 0.70. A change of insulator was 0.69 eV off for electrons, against 0.64, and 0.87 for holes, against 0.92. Without silica, both were about twice as far off as predicting no change. Against internal photoemission, the conduction edges of insulators other than silica lay 0.5 eV too low on silicon, on average, and 0.5 eV too high on germanium. Barriers for holes were 0.7 eV too high on average, and Al₂O₃'s and HfO₂'s on silicon 0.9 to 2.3 eV too high. Nine of the alloy channels weren't compared, SiGe among them. The channel's gap, which the barrier for electrons subtracts, is unchecked, as are the density, the permittivity and the bonds.", "properties": {}}, "caveats": ["The potential feels no long-range field, and it sets where the ions near the interface end up, and so the interface's dipole. Melting eight pairs again in r²SCAN moved their mean barriers by up to 0.7 eV, and the standard errors leave that out.", "A stack has a gap if r²SCAN gives it over 0.3 eV at its one k-point. The others are averaged in, and the mean is unsound if they are the majority.", "By our own rule, a cell is partly crystallised if its cations' strongest Bragg peak is over half a perfect crystal's. Glassy ones have 0.15 to 0.4 of it, and some lie between.", "The hybrid's gaps of these glasses can miss those of real films by about 2 eV either way. Silica's is 9.9 eV against a measured 8.9 (Afanas'ev and Stesmans, 2000)."], "this_stack": {"electron_barrier_ev": 2.687, "hole_barrier_ev": 2.429, "r2scan_gap_at_one_k_point_ev": 1.716}, "mean_of_all_stacks": {"electron_barrier_ev": 2.793, "hole_barrier_ev": 2.324, "percent_with_a_gap": 100.0}, "partly_crystallised": false, "strongest_bragg_peak_of_the_cations": 0.115, "mean_atom_of_the_channel_faces": {"bonds_to_insulator_anions": 2.125, "bonds_to_insulator_cations": 0.062, "bonds_along_the_face": 0.0, "share_with_under_four_bonds": 0.0}, "largest_force_left_ev_angstrom": 0.094, "quench_ps": 14.7, "structure_from_learned_potential": {"lattice_angstrom": [[11.81, 0.0, 0.0], [0.0, 11.81, 0.0], [0.0, 0.0, 31.331]], "sites_fractional": [["In", 0.0138, 0.0495, 0.4848], ["In", 0.2602, 0.2478, 0.4715], ["In", 0.0511, 0.5393, 0.4841], ["In", 0.2551, 0.781, 0.473], ["In", 0.5029, 0.9801, 0.4665], ["In", 0.7162, 0.2271, 0.4704], ["In", 0.4714, 0.4894, 0.4683], ["In", 0.8039, 0.7936, 0.4753], ["P", 0.1267, 0.3817, 0.4297], ["P", 0.3837, 0.1227, 0.4238], ["P", 0.1203, 0.8993, 0.4285], ["P", 0.3666, 0.6356, 0.425], ["P", 0.6194, 0.3776, 0.4248], ["P", 0.8715, 0.1279, 0.4272], ["P", 0.6448, 0.8708, 0.4234], ["P", 0.8974, 0.6333, 0.4324], ["In", 0.9995, 0.2563, 0.3801], ["In", 0.2512, 0.0028, 0.3775], ["In", 0.0091, 0.7592, 0.3797], ["In", 0.2487, 0.5006, 0.3783], ["In", 0.5017, 0.2511, 0.376], ["In", 0.7553, 0.0045, 0.3763], ["In", 0.5037, 0.7504, 0.3782], ["In", 0.7584, 0.5071, 0.381], ["P", 0.125, 0.125, 0.3298], ["P", 0.375, 0.375, 0.3298], ["P", 0.125, 0.625, 0.3298], ["P", 0.375, 0.875, 0.3298], ["P", 0.625, 0.125, 0.3298], ["P", 0.875, 0.375, 0.3298], ["P", 0.625, 0.625, 0.3298], ["P", 0.875, 0.875, 0.3298], ["In", 0.0, 0.0, 0.2827], ["In", 0.25, 0.25, 0.2827], ["In", 0.0, 0.5, 0.2827], ["In", 0.25, 0.75, 0.2827], ["In", 0.5, 0.0, 0.2827], ["In", 0.75, 0.25, 0.2827], ["In", 0.5, 0.5, 0.2827], ["In", 0.75, 0.75, 0.2827], ["P", 0.125, 0.375, 0.2356], ["P", 0.375, 0.125, 0.2356], ["P", 0.125, 0.875, 0.2356], ["P", 0.375, 0.625, 0.2356], ["P", 0.625, 0.375, 0.2356], ["P", 0.875, 0.125, 0.2356], ["P", 0.625, 0.875, 0.2356], ["P", 0.875, 0.625, 0.2356], ["In", 0.0, 0.25, 0.1885], ["In", 0.25, 0.0, 0.1885], ["In", 0.0, 0.75, 0.1885], ["In", 0.25, 0.5, 0.1885], ["In", 0.5, 0.25, 0.1885], ["In", 0.75, 0.0, 0.1885], ["In", 0.5, 0.75, 0.1885], ["In", 0.75, 0.5, 0.1885], ["P", 0.125, 0.125, 0.1414], ["P", 0.375, 0.375, 0.1414], ["P", 0.125, 0.625, 0.1414], ["P", 0.375, 0.875, 0.1414], ["P", 0.625, 0.125, 0.1414], ["P", 0.875, 0.375, 0.1414], ["P", 0.625, 0.625, 0.1414], ["P", 0.875, 0.875, 0.1414], ["In", 0.0076, 0.9946, 0.0923], ["In", 0.2572, 0.2419, 0.095], ["In", 0.0055, 0.4905, 0.0959], ["In", 0.2549, 0.7507, 0.0927], ["In", 0.5075, 0.995, 0.0928], ["In", 0.7552, 0.2427, 0.0904], ["In", 0.505, 0.4951, 0.0935], ["In", 0.7589, 0.7424, 0.0961], ["P", 0.1335, 0.369, 0.0497], ["P", 0.3765, 0.1159, 0.0443], ["P", 0.1261, 0.8628, 0.0416], ["P", 0.396, 0.6361, 0.0469], ["P", 0.6112, 0.3572, 0.0423], ["P", 0.8946, 0.1221, 0.0413], ["P", 0.6461, 0.8708, 0.0488], ["P", 0.8753, 0.6077, 0.0491], ["In", 0.0426, 0.2337, 0.9952], ["In", 0.2476, 0.9954, 0.9958], ["In", 0.0084, 0.7072, 0.9982], ["In", 0.2592, 0.5063, 0.0103], ["In", 0.4505, 0.2656, 0.9912], ["In", 0.7901, 0.9648, 0.9994], ["In", 0.5416, 0.7394, 0.9972], ["In", 0.7338, 0.4993, 0.0041], ["O", 0.7709, 0.5499, 0.5418], ["O", 0.6885, 0.6401, 0.8026], ["Zr", 0.7047, 0.9547, 0.6662], ["O", 0.8766, 0.871, 0.8877], ["Be", 0.2629, 0.0126, 0.82], ["Be", 0.3634, 0.4301, 0.9221], ["Be", 0.6203, 0.1831, 0.6233], ["O", 0.1157, 0.1311, 0.5923], ["Zr", 0.9166, 0.2629, 0.7263], ["O", 0.7738, 0.7785, 0.6796], ["O", 0.385, 0.6271, 0.7311], ["Zr", 0.0327, 0.2823, 0.5717], ["O", 0.9991, 0.7798, 0.6698], ["Zr", 0.6579, 0.4181, 0.5551], ["O", 0.3129, 0.5501, 0.9046], ["O", 0.9381, 0.1597, 0.6761], ["Be", 0.6468, 0.2378, 0.6881], ["Be", 0.6241, 0.0395, 0.8386], ["Be", 0.0066, 0.2027, 0.8731], ["Zr", 0.0449, 0.8979, 0.8626], ["O", 0.7839, 0.2761, 0.7711], ["Zr", 0.1469, 0.6343, 0.913], ["O", 0.7937, 0.0584, 0.5478], ["O", 0.2365, 0.3954, 0.8204], ["Be", 0.3534, 0.4926, 0.7112], ["Be", 0.6599, 0.6385, 0.5369], ["Zr", 0.6392, 0.5205, 0.9068], ["O", 0.5325, 0.3064, 0.5374], ["O", 0.5693, 0.6639, 0.8779], ["O", 0.751, 0.0834, 0.8273], ["O", 0.759, 0.8553, 0.7985], ["Be", 0.1379, 0.4849, 0.823], ["Be", 0.1392, 0.6788, 0.7942], ["Zr", 0.6198, 0.7983, 0.8298], ["O", 0.0513, 0.7599, 0.8231], ["O", 0.941, 0.768, 0.746], ["Zr", 0.8773, 0.9129, 0.5737], ["Be", 0.9793, 0.8177, 0.7873], ["Zr", 0.3869, 0.6689, 0.8618], ["O", 0.9758, 0.601, 0.9394], ["Zr", 0.1898, 0.4461, 0.6256], ["Be", 0.105, 0.5002, 0.7346], ["O", 0.8484, 0.4956, 0.7962], ["O", 0.9156, 0.3025, 0.8643], ["O", 0.3763, 0.1732, 0.5469], ["O", 0.9467, 0.1298, 0.7641], ["O", 0.9615, 0.1943, 0.5224], ["O", 0.0074, 0.4188, 0.6138], ["O", 0.4131, 0.4215, 0.7517], ["O", 0.8812, 0.2182, 0.5975], ["O", 0.2236, 0.4559, 0.7002], ["Be", 0.7146, 0.6733, 0.7042], ["Be", 0.0484, 0.7226, 0.7219], ["O", 0.0421, 0.3726, 0.7295], ["O", 0.3394, 0.3919, 0.971], ["O", 0.3744, 0.1435, 0.7604], ["O", 0.5313, 0.882, 0.9603], ["Be", 0.4761, 0.6395, 0.6907], ["O", 0.3238, 0.3141, 0.8917], ["O", 0.0837, 0.5084, 0.8711], ["O", 0.1677, 0.1336, 0.9631], ["O", 0.6506, 0.9929, 0.7289], ["Be", 0.3786, 0.8571, 0.5476], ["Be", 0.0833, 0.8702, 0.6443], ["O", 0.8641, 0.9575, 0.7101], ["Be", 0.237, 0.138, 0.7551], ["Zr", 0.7901, 0.3563, 0.8272], ["O", 0.4326, 0.5228, 0.8246], ["O", 0.5604, 0.9686, 0.8039], ["O", 0.5944, 0.3022, 0.6453], ["O", 0.1353, 0.2308, 0.8747], ["Zr", 0.5019, 0.977, 0.9126], ["O", 0.4366, 0.1648, 0.9329], ["O", 0.8982, 0.6052, 0.6472], ["O", 0.8294, 0.7545, 0.5946], ["O", 0.9238, 0.9002, 0.5095], ["O", 0.751, 0.0521, 0.9446], ["O", 0.2145, 0.8262, 0.6378], ["O", 0.593, 0.1027, 0.505], ["O", 0.0559, 0.799, 0.9168], ["Zr", 0.255, 0.0628, 0.5636], ["O", 0.0378, 0.592, 0.7039], ["O", 0.267, 0.6919, 0.8148], ["Zr", 0.4997, 0.2738, 0.8765], ["Be", 0.5547, 0.9794, 0.6003], ["Zr", 0.3212, 0.7758, 0.7609], ["O", 0.0706, 0.9864, 0.6701], ["O", 0.9964, 0.3413, 0.9485], ["Be", 0.3849, 0.1821, 0.8075], ["Be", 0.2959, 0.8822, 0.892], ["O", 0.3431, 0.1168, 0.8457], ["O", 0.1775, 0.1144, 0.5052], ["Be", 0.4743, 0.3971, 0.6408], ["O", 0.2936, 0.0482, 0.633], ["Be", 0.2194, 0.3277, 0.8611], ["O", 0.2373, 0.8996, 0.5458], ["Be", 0.7586, 0.5331, 0.762], ["Be", 0.6851, 0.3348, 0.7426], ["O", 0.6242, 0.6057, 0.9666], ["Be", 0.9282, 0.818, 0.9283], ["O", 0.1917, 0.1995, 0.7173], ["Zr", 0.454, 0.6193, 0.6035], ["O", 0.5918, 0.6549, 0.7156], ["Be", 0.4806, 0.307, 0.7575], ["O", 0.2047, 0.965, 0.8647], ["Be", 0.7172, 0.3697, 0.6496], ["O", 0.8894, 0.8307, 0.9743], ["Zr", 0.8957, 0.5278, 0.5864], ["Zr", 0.8042, 0.023, 0.8873], ["O", 0.7615, 0.4312, 0.6107], ["O", 0.3181, 0.9747, 0.9322], ["O", 0.8632, 0.0013, 0.6322], ["Zr", 0.262, 0.1394, 0.9056], ["Be", 0.5109, 0.1765, 0.541], ["O", 0.5366, 0.9766, 0.6523], ["O", 0.7086, 0.1361, 0.657], ["O", 0.1481, 0.6769, 0.5146], ["Be", 0.8442, 0.1851, 0.5498], ["Zr", 0.4737, 0.0008, 0.7509], ["O", 0.4468, 0.5116, 0.6689], ["Be", 0.8943, 0.8255, 0.7056], ["O", 0.1595, 0.7518, 0.7471], ["O", 0.3113, 0.5239, 0.5861], ["O", 0.4283, 0.8603, 0.8746], ["O", 0.1094, 0.6189, 0.616], ["Be", 0.0322, 0.6485, 0.6553], ["O", 0.4067, 0.8585, 0.4977], ["Zr", 0.3766, 0.8851, 0.6434], ["Be", 0.9075, 0.5728, 0.6958], ["Be", 0.851, 0.1442, 0.6361], ["O", 0.437, 0.9392, 0.5812], ["Zr", 0.3758, 0.3613, 0.5639], ["O", 0.4526, 0.2925, 0.8113], ["Zr", 0.5267, 0.5721, 0.7715], ["Be", 0.8547, 0.7306, 0.6423], ["O", 0.9714, 0.9468, 0.8004], ["O", 0.1948, 0.3442, 0.5698], ["O", 0.7931, 0.5311, 0.8706], ["O", 0.2583, 0.7554, 0.8958], ["Be", 0.7887, 0.5824, 0.826], ["O", 0.3399, 0.9317, 0.7892], ["O", 0.3438, 0.391, 0.4972], ["O", 0.7012, 0.7662, 0.5264], ["O", 0.5187, 0.4534, 0.5951], ["O", 0.9716, 0.0743, 0.8781], ["O", 0.4823, 0.7358, 0.7983], ["O", 0.7723, 0.4464, 0.9429], ["O", 0.6755, 0.9045, 0.5985], ["O", 0.0386, 0.8627, 0.5926], ["O", 0.1682, 0.0724, 0.7887], ["Zr", 0.1751, 0.75, 0.5769], ["O", 0.5044, 0.4147, 0.9178], ["Be", 0.3631, 0.4203, 0.8038], ["O", 0.3535, 0.7409, 0.5737], ["O", 0.9883, 0.4574, 0.5366], ["O", 0.1664, 0.6276, 0.9775], ["Be", 0.0398, 0.0544, 0.783], ["Zr", 0.9333, 0.4552, 0.9118], ["O", 0.1367, 0.2975, 0.6532], ["Be", 0.9438, 0.0215, 0.6758], ["O", 0.4486, 0.7279, 0.6535], ["O", 0.3947, 0.8892, 0.7121], ["O", 0.7579, 0.3298, 0.6951], ["O", 0.6514, 0.4499, 0.7641], ["Be", 0.6696, 0.0784, 0.546], ["Zr", 0.7951, 0.9981, 0.7716], ["O", 0.5732, 0.1208, 0.873], ["O", 0.6479, 0.3604, 0.8622], ["O", 0.6081, 0.6731, 0.5851], ["Zr", 0.1599, 0.1276, 0.6574], ["Be", 0.1587, 0.3289, 0.703], ["O", 0.5709, 0.5438, 0.5183], ["O", 0.7979, 0.5797, 0.7191], ["O", 0.3596, 0.3353, 0.628], ["O", 0.1128, 0.5507, 0.7822], ["O", 0.7535, 0.2816, 0.5316], ["O", 0.6499, 0.9253, 0.8756], ["Be", 0.6906, 0.778, 0.579], ["O", 0.5859, 0.1155, 0.5833], ["O", 0.5792, 0.2525, 0.7315]]}, "structure_after_r2scan": {"lattice_angstrom": [[11.81, 0.0, 0.0], [0.0, 11.81, 0.0], [0.0, 0.0, 31.331]], "sites_fractional": [["In", 0.9958, 0.0493, 0.484], ["In", 0.2489, 0.2429, 0.4727], ["In", 0.0341, 0.534, 0.4832], ["In", 0.2399, 0.7775, 0.4721], ["In", 0.4876, 0.9784, 0.4648], ["In", 0.7035, 0.2277, 0.4698], ["In", 0.4567, 0.4853, 0.4666], ["In", 0.7878, 0.7902, 0.473], ["P", 0.1181, 0.3792, 0.4299], ["P", 0.3726, 0.1232, 0.4229], ["P", 0.1087, 0.8985, 0.4278], ["P", 0.3569, 0.6358, 0.4243], ["P", 0.6101, 0.3784, 0.424], ["P", 0.8608, 0.13, 0.4264], ["P", 0.6339, 0.8715, 0.4226], ["P", 0.8869, 0.6314, 0.4312], ["In", 0.9956, 0.2537, 0.38], ["In", 0.2448, 0.9973, 0.3774], ["In", 0.0046, 0.7554, 0.3796], ["In", 0.2435, 0.4963, 0.3784], ["In", 0.4974, 0.2472, 0.3758], ["In", 0.7513, 0.0012, 0.376], ["In", 0.4988, 0.7465, 0.3779], ["In", 0.754, 0.5041, 0.3809], ["P", 0.125, 0.125, 0.3298], ["P", 0.375, 0.375, 0.3298], ["P", 0.125, 0.625, 0.3298], ["P", 0.375, 0.875, 0.3298], ["P", 0.625, 0.125, 0.3298], ["P", 0.875, 0.375, 0.3298], ["P", 0.625, 0.625, 0.3298], ["P", 0.875, 0.875, 0.3298], ["In", 0.0, 0.0, 0.2827], ["In", 0.25, 0.25, 0.2827], ["In", 0.0, 0.5, 0.2827], ["In", 0.25, 0.75, 0.2827], ["In", 0.5, 0.0, 0.2827], ["In", 0.75, 0.25, 0.2827], ["In", 0.5, 0.5, 0.2827], ["In", 0.75, 0.75, 0.2827], ["P", 0.125, 0.375, 0.2356], ["P", 0.375, 0.125, 0.2356], ["P", 0.125, 0.875, 0.2356], ["P", 0.375, 0.625, 0.2356], ["P", 0.625, 0.375, 0.2356], ["P", 0.875, 0.125, 0.2356], ["P", 0.625, 0.875, 0.2356], ["P", 0.875, 0.625, 0.2356], ["In", 0.0, 0.25, 0.1885], ["In", 0.25, 0.0, 0.1885], ["In", 0.0, 0.75, 0.1885], ["In", 0.25, 0.5, 0.1885], ["In", 0.5, 0.25, 0.1885], ["In", 0.75, 0.0, 0.1885], ["In", 0.5, 0.75, 0.1885], ["In", 0.75, 0.5, 0.1885], ["P", 0.125, 0.125, 0.1414], ["P", 0.375, 0.375, 0.1414], ["P", 0.125, 0.625, 0.1414], ["P", 0.375, 0.875, 0.1414], ["P", 0.625, 0.125, 0.1414], ["P", 0.875, 0.375, 0.1414], ["P", 0.625, 0.625, 0.1414], ["P", 0.875, 0.875, 0.1414], ["In", 0.0062, 0.9961, 0.0919], ["In", 0.2548, 0.2432, 0.0948], ["In", 0.0037, 0.4924, 0.0959], ["In", 0.2521, 0.7533, 0.0925], ["In", 0.5052, 0.9968, 0.0927], ["In", 0.7529, 0.2438, 0.0904], ["In", 0.5035, 0.4967, 0.0934], ["In", 0.7562, 0.7444, 0.0959], ["P", 0.131, 0.3717, 0.0493], ["P", 0.3715, 0.1147, 0.0438], ["P", 0.1207, 0.8621, 0.0404], ["P", 0.3949, 0.6403, 0.0467], ["P", 0.6072, 0.3572, 0.0419], ["P", 0.8909, 0.1233, 0.0407], ["P", 0.6424, 0.8724, 0.048], ["P", 0.8713, 0.608, 0.0489], ["In", 0.0341, 0.2411, 0.995], ["In", 0.2405, 0.9969, 0.9945], ["In", 0.9997, 0.7074, 0.9967], ["In", 0.2551, 0.5129, 0.011], ["In", 0.4422, 0.2696, 0.9928], ["In", 0.7882, 0.9636, 0.9992], ["In", 0.5381, 0.7435, 0.9961], ["In", 0.7301, 0.5001, 0.004], ["O", 0.7511, 0.5512, 0.541], ["O", 0.6772, 0.6197, 0.8005], ["Zr", 0.6821, 0.9494, 0.662], ["O", 0.8593, 0.8607, 0.8852], ["Be", 0.2507, 0.0187, 0.8189], ["Be", 0.3542, 0.4354, 0.9226], ["Be", 0.5959, 0.1811, 0.6183], ["O", 0.099, 0.1331, 0.5906], ["Zr", 0.8873, 0.2662, 0.7239], ["O", 0.7522, 0.7783, 0.68], ["O", 0.3668, 0.6286, 0.7306], ["Zr", 0.0113, 0.284, 0.5708], ["O", 0.9644, 0.7877, 0.6629], ["Zr", 0.6364, 0.4195, 0.5542], ["O", 0.3028, 0.5523, 0.9041], ["O", 0.9093, 0.1614, 0.6755], ["Be", 0.6196, 0.2329, 0.6815], ["Be", 0.6136, 0.0553, 0.8397], ["Be", 0.9956, 0.1987, 0.8754], ["Zr", 0.0333, 0.8978, 0.8606], ["O", 0.7363, 0.2386, 0.764], ["Zr", 0.1359, 0.6338, 0.9128], ["O", 0.7721, 0.0599, 0.546], ["O", 0.2204, 0.3959, 0.8203], ["Be", 0.3286, 0.492, 0.7099], ["Be", 0.6414, 0.6381, 0.5348], ["Zr", 0.6358, 0.5239, 0.9076], ["O", 0.511, 0.3076, 0.537], ["O", 0.5583, 0.6646, 0.8771], ["O", 0.7469, 0.1041, 0.832], ["O", 0.7281, 0.8708, 0.7918], ["Be", 0.1243, 0.4872, 0.8212], ["Be", 0.1324, 0.6857, 0.7932], ["Zr", 0.6192, 0.7776, 0.8281], ["O", 0.0396, 0.7652, 0.8191], ["O", 0.9325, 0.7787, 0.7437], ["Zr", 0.8536, 0.9119, 0.5707], ["Be", 0.9657, 0.8301, 0.7855], ["Zr", 0.3752, 0.6719, 0.8619], ["O", 0.9666, 0.5981, 0.9386], ["Zr", 0.164, 0.4509, 0.6237], ["Be", 0.087, 0.5052, 0.7322], ["O", 0.8095, 0.4466, 0.7962], ["O", 0.9025, 0.2919, 0.8649], ["O", 0.3529, 0.1745, 0.5419], ["O", 0.9276, 0.1446, 0.7657], ["O", 0.9418, 0.1948, 0.5219], ["O", 0.9858, 0.4224, 0.6125], ["O", 0.3853, 0.4136, 0.7495], ["O", 0.8601, 0.2181, 0.5966], ["O", 0.1978, 0.4589, 0.6983], ["Be", 0.6982, 0.6698, 0.7049], ["Be", 0.0396, 0.7217, 0.726], ["O", 0.011, 0.3817, 0.7248], ["O", 0.3369, 0.3996, 0.972], ["O", 0.3499, 0.1765, 0.7606], ["O", 0.5245, 0.8804, 0.9561], ["Be", 0.4543, 0.6384, 0.6889], ["O", 0.3072, 0.3215, 0.8941], ["O", 0.0726, 0.509, 0.8694], ["O", 0.1594, 0.1378, 0.9643], ["O", 0.6225, 0.9922, 0.7219], ["Be", 0.3545, 0.8574, 0.5451], ["Be", 0.0561, 0.8753, 0.64], ["O", 0.8382, 0.9636, 0.7101], ["Be", 0.2116, 0.1555, 0.7558], ["Zr", 0.7694, 0.2936, 0.8263], ["O", 0.4151, 0.5295, 0.8212], ["O", 0.5639, 0.0485, 0.7944], ["O", 0.5717, 0.3013, 0.6395], ["O", 0.1224, 0.2338, 0.8762], ["Zr", 0.4874, 0.9758, 0.9094], ["O", 0.422, 0.1736, 0.9344], ["O", 0.8759, 0.6052, 0.648], ["O", 0.8072, 0.7542, 0.594], ["O", 0.9023, 0.9006, 0.5074], ["O", 0.7412, 0.0443, 0.9439], ["O", 0.1899, 0.8311, 0.6344], ["O", 0.5746, 0.1058, 0.502], ["O", 0.0432, 0.7955, 0.9141], ["Zr", 0.2371, 0.0605, 0.5622], ["O", 0.0212, 0.603, 0.703], ["O", 0.2594, 0.7045, 0.8138], ["Zr", 0.4886, 0.2783, 0.8791], ["Be", 0.5283, 0.9783, 0.5968], ["Zr", 0.3167, 0.7867, 0.7601], ["O", 0.0452, 0.99, 0.6673], ["O", 0.9865, 0.3438, 0.947], ["Be", 0.3657, 0.1949, 0.8106], ["Be", 0.2824, 0.8824, 0.8894], ["O", 0.3251, 0.119, 0.8463], ["O", 0.159, 0.1105, 0.5039], ["Be", 0.4496, 0.4003, 0.6383], ["O", 0.2734, 0.0526, 0.6333], ["Be", 0.2029, 0.3349, 0.8627], ["O", 0.214, 0.8992, 0.5424], ["Be", 0.7346, 0.5085, 0.7602], ["Be", 0.6462, 0.317, 0.7392], ["O", 0.6234, 0.6098, 0.966], ["Be", 0.9151, 0.8097, 0.9256], ["O", 0.1638, 0.2066, 0.7161], ["Zr", 0.4302, 0.6241, 0.6011], ["O", 0.573, 0.6512, 0.7128], ["Be", 0.4272, 0.2883, 0.7434], ["O", 0.1937, 0.9525, 0.8591], ["Be", 0.6914, 0.3704, 0.6472], ["O", 0.8803, 0.8276, 0.972], ["Zr", 0.8734, 0.5326, 0.5861], ["Zr", 0.7935, 0.0142, 0.8874], ["O", 0.739, 0.4345, 0.6098], ["O", 0.3053, 0.9795, 0.9291], ["O", 0.8397, 0.0005, 0.6305], ["Zr", 0.2518, 0.1509, 0.9077], ["Be", 0.4888, 0.1779, 0.5378], ["O", 0.5141, 0.9747, 0.6479], ["O", 0.6829, 0.1338, 0.652], ["O", 0.1277, 0.6754, 0.5128], ["Be", 0.8238, 0.1862, 0.5489], ["Zr", 0.4596, 0.0297, 0.7465], ["O", 0.4219, 0.5102, 0.6684], ["Be", 0.8746, 0.8317, 0.7046], ["O", 0.1548, 0.7576, 0.7457], ["O", 0.2862, 0.5265, 0.5858], ["O", 0.4133, 0.8602, 0.8719], ["O", 0.0823, 0.624, 0.6141], ["Be", 0.0076, 0.6567, 0.6539], ["O", 0.3897, 0.859, 0.4961], ["Zr", 0.3527, 0.8902, 0.6444], ["Be", 0.8902, 0.5739, 0.6964], ["Be", 0.8246, 0.1432, 0.6341], ["O", 0.407, 0.9422, 0.579], ["Zr", 0.3526, 0.3639, 0.5628], ["O", 0.4301, 0.3033, 0.8191], ["Zr", 0.5077, 0.5637, 0.7676], ["Be", 0.8394, 0.7356, 0.6424], ["O", 0.9556, 0.955, 0.801], ["O", 0.1727, 0.3481, 0.5677], ["O", 0.7845, 0.546, 0.8723], ["O", 0.2493, 0.7554, 0.8972], ["Be", 0.7679, 0.5466, 0.825], ["O", 0.3407, 0.951, 0.7865], ["O", 0.3262, 0.3935, 0.4961], ["O", 0.6847, 0.7646, 0.5243], ["O", 0.4936, 0.4589, 0.5933], ["O", 0.962, 0.0687, 0.8807], ["O", 0.4807, 0.7431, 0.7953], ["O", 0.7635, 0.4435, 0.9428], ["O", 0.6512, 0.904, 0.5943], ["O", 0.0158, 0.8682, 0.588], ["O", 0.1512, 0.0796, 0.7881], ["Zr", 0.1518, 0.7514, 0.5741], ["O", 0.4952, 0.423, 0.916], ["Be", 0.3494, 0.4166, 0.8047], ["O", 0.3301, 0.7383, 0.5686], ["O", 0.9655, 0.4582, 0.5358], ["O", 0.1582, 0.6284, 0.9769], ["Be", 0.0196, 0.0636, 0.7837], ["Zr", 0.9202, 0.4554, 0.909], ["O", 0.1126, 0.2994, 0.6503], ["Be", 0.9184, 0.0235, 0.6748], ["O", 0.4207, 0.7281, 0.6523], ["O", 0.3745, 0.9027, 0.7099], ["O", 0.726, 0.3251, 0.6924], ["O", 0.6202, 0.438, 0.756], ["Be", 0.6475, 0.078, 0.5431], ["Zr", 0.7538, 0.0198, 0.7678], ["O", 0.5618, 0.1233, 0.8772], ["O", 0.6456, 0.3512, 0.8624], ["O", 0.5845, 0.6751, 0.5824], ["Zr", 0.1371, 0.1301, 0.6558], ["Be", 0.1283, 0.333, 0.6999], ["O", 0.5546, 0.5428, 0.5161], ["O", 0.7827, 0.5758, 0.7218], ["O", 0.3379, 0.3339, 0.6264], ["O", 0.1014, 0.5563, 0.7804], ["O", 0.7336, 0.2833, 0.5312], ["O", 0.6319, 0.93, 0.8665], ["Be", 0.6699, 0.7769, 0.5765], ["O", 0.5596, 0.1122, 0.5794], ["O", 0.5372, 0.2367, 0.7224]]}, "definitions": "The barrier for holes is the channel's valence edge less the insulator's, and that for electrons is the insulator's conduction edge less the channel's. By our own rule, the glass's valence edge passes over one filled level for every 20 anions, which in oxides usually puts it 0.2 to 0.7 eV under the highest, and with nitrogen can put it further. Its conduction edge passes over up to as many empty levels that are spread over fewer than ten atoms.", "run_times": ["r²SCAN and HSE06 on the channel's crystal in our DFT code (8 atoms): 28 s on 16 vCPUs (AMD EPYC).", "melt, quench and vibrations of the glass with PET-MAD, 6 runs (120 atoms): 2,564 to 3,360 s each on 4 vCPUs (AMD EPYC).", "r²SCAN relaxation of the glass in our DFT code, 6 runs (120 atoms): 174 to 343 s each on 16 vCPUs (AMD EPYC, Intel Xeon).", "levels of the glass in our DFT code, once with HSE06 and twice with dielectric-dependent PBE0, 6 runs (120 atoms): 174 to 747 s each on 16 vCPUs (AMD EPYC, Intel Xeon).", "melt and quench of the insulator on the channel with PET-MAD, 10 runs (268 atoms): 1,334 to 3,686 s each on 16 vCPUs (AMD EPYC).", "r²SCAN relaxation of the stack in our DFT code, 10 runs (268 atoms): 171 to 715 s each on 16 vCPUs (AMD EPYC, Intel Xeon)."]}